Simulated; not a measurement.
{"formula": "SrAgZn2F8", "space_group": "I-4", "property": "Bader charges", "method": {"name": "r²SCAN, with Bader's analysis of the density", "program": "our DFT code", "known_error": "In our tests on over 100 crystals, our DFT code's and VASP's mean charges of an element differed by 0.01 e in the median, and by about 0.3 e at most, in perchlorates, where our DFT code's match a calculation with all the electrons."}, "notes": ["Sites are numbered by element in the order of the structure's list, and are given only where an element's atoms differ by 0.05 e or more.", "A Bader charge is not an oxidation state: in a salt it's usually smaller, and in an alloy it also counts how the atoms share the space.", "Our own script averages the atoms' charges, and gives any maximum of the density on a bond between two like atoms of a non-metal or metalloid to those atoms.", "The remaining notes are on the crystal's structure and ground state.", "r²SCAN can choose the wrong magnetic order, or give one to a crystal that really has none."], "caution": "The crystal's structure or ground state is in some doubt; see the notes after the results.", "values": {"mean_charges_e": {"Ag": 1.32, "Sr": 1.73, "Zn": 1.5, "F": -0.76}, "charges_of_unlike_sites_e": {"F1": -0.78, "F2": -0.73}, "mean_basin_volumes_Å3": {"Ag": 14.6, "Sr": 15.7, "Zn": 9.7, "F": 13.8}}, "structure": {"cell": {"a": 5.318, "c": 11.334}, "sites": [["Ag", "2a", 0, 0, 0], ["Sr", "2c", 0, 0.5, 0.25], ["Zn", "2b", 0, 0, 0.5], ["Zn", "2d", 0, 0.5, 0.75], ["F", "8g", 0.1917, 0.2663, 0.8404], ["F", "8g", 0.1932, 0.7367, 0.4229]], "relaxed_in": "r²SCAN", "starting_structure": "a calculated one from the Alexandria database"}, "ground_state": {"method": "r²SCAN", "program": "our DFT code", "energy_above_hull_meV_per_atom": 92, "magnetic_order": "ferromagnetic", "kind_of_order_is_decided_in_this_method": false}, "notes_on_the_results": {"notes": ["The remaining notes are on the crystal's structure and ground state.", "The magnetic order is undecided, since the lowest states are too close to rank with confidence.", "The gap depends on the order: in r²SCAN and on the same k-points, another state, with opposed spins and no net moment, has a gap that is 0.08 eV wider.", "Without a U, the gap in r²SCAN of a compound with moments on an open d shell can be several times too narrow."]}, "run_times": {"this_property": ["Our DFT code, r²SCAN single point with Bader charges (12 atoms, 256 k-points, spin-polarised): 68 s on 4 vCPUs (AMD EPYC)."]}}